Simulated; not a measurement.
{"series": "Ions by the loss of OH from Si(OH)ₙ, in the gas", "what_changes": "the number of OH ligands, n", "about": "These values are gathered from the members' own records, and the series may have further members that aren't given here. A pair of members is compared in the methods that have both. The methods disagree on it if two put it in opposite orders, each by more than any stated margin, and it's otherwise too close to tell if one is within that margin. Signs are counted likewise. A percentage is null where the mean size is within the margin. Agreement between methods doesn't show that they're right.", "quantities": [{"quantity": "the threshold at 0 K of dissociative attachment, with the electron on what is lost, in eV", "methods_and_checks": ["A threshold is the least energy that an electron has to bring for the parts at rest, with no barrier or resonance calculated, and a negative one means that the step gives out energy. Single points in PySCF, in a triple-zeta basis with diffuse functions (quadruple zeta for CCSD(T)), on ωB97X-D3(BJ) structures, with a shared spin–orbit shift and, unless the value is vertical, zero-point energy. A member may never have been made. Each ion has the lowest form that any start reached. Other isomers weren't searched for, and may lie lower. Thresholds of attachment aren't checked against measurements."], "members": [{"member": "e⁻ + Si(OH) → Si + OH⁻", "ωB97M-V": 3.39, "PBE0-D3(BJ)": 3.37, "r²SCAN-D4": 3.36, "B2GP-PLYP-D3(BJ)": 3.28, "CCSD(T)": 3.24}, {"member": "e⁻ + Si(OH)2 → Si(OH) + OH⁻", "ωB97M-V": 3.71, "PBE0-D3(BJ)": 3.6, "r²SCAN-D4": 3.6, "B2GP-PLYP-D3(BJ)": 3.58, "CCSD(T)": 3.6}, {"member": "e⁻ + Si(OH)3 → Si(OH)2 + OH⁻", "ωB97M-V": 1.51, "PBE0-D3(BJ)": 1.86, "r²SCAN-D4": 1.98, "B2GP-PLYP-D3(BJ)": 1.68, "CCSD(T)": 1.61}, {"member": "e⁻ + Si(OH)4 → Si(OH)3 + OH⁻", "ωB97M-V": 4.2, "PBE0-D3(BJ)": 4.04, "r²SCAN-D4": 3.99, "B2GP-PLYP-D3(BJ)": 4.08, "CCSD(T)": 4.14}], "agreement": {"margin": 0.05, "all methods": {"on_each_member's_sign": {"agree": 4, "disagree": 0}, "on_each_pair's_order": {"agree": 6, "disagree": 0}}, "PBE0-D3(BJ) against ωB97M-V": {"on_each_member's_sign": {"agree": 4, "disagree": 0}, "on_each_pair's_order": {"agree": 6, "disagree": 0}, "mean_difference": 0.015, "mean_absolute_difference_as_percent_of_the_mean_size": 5.0, "mean_absolute_difference_in_changes_between_members_as_percent_of_their_mean_size": 19.3}, "r²SCAN-D4 against ωB97M-V": {"on_each_member's_sign": {"agree": 4, "disagree": 0}, "on_each_pair's_order": {"agree": 6, "disagree": 0}, "mean_difference": 0.03, "mean_absolute_difference_as_percent_of_the_mean_size": 6.4, "mean_absolute_difference_in_changes_between_members_as_percent_of_their_mean_size": 25.3}, "B2GP-PLYP-D3(BJ) against ωB97M-V": {"on_each_member's_sign": {"agree": 4, "disagree": 0}, "on_each_pair's_order": {"agree": 6, "disagree": 0}, "mean_difference": -0.0475, "mean_absolute_difference_as_percent_of_the_mean_size": 4.1, "mean_absolute_difference_in_changes_between_members_as_percent_of_their_mean_size": 10.8}, "CCSD(T) against ωB97M-V": {"on_each_member's_sign": {"agree": 4, "disagree": 0}, "on_each_pair's_order": {"agree": 6, "disagree": 0}, "mean_difference": -0.055, "mean_absolute_difference_as_percent_of_the_mean_size": 3.3, "mean_absolute_difference_in_changes_between_members_as_percent_of_their_mean_size": 9.5}}}, {"quantity": "the threshold at 0 K of dissociative ionisation, in eV", "methods_and_checks": ["A threshold is the least energy that an electron has to bring for the parts at rest, with no barrier or resonance calculated, and a negative one means that the step gives out energy. Single points in PySCF, in a triple-zeta basis with diffuse functions (quadruple zeta for CCSD(T)), on ωB97X-D3(BJ) structures, with a shared spin–orbit shift and, unless the value is vertical, zero-point energy. A member may never have been made. Each ion has the lowest form that any start reached. Other isomers weren't searched for, and may lie lower. The check that follows covers only the members that are marked as within it. On 16 measured thresholds of dissociative ionisation (of halomethanes, three hydrides and three carbonyls), ωB97M-V is off by a mean of 0.25 eV (2.1%), which passes the limit of 3% that was set beforehand, as do its trends."], "members": [{"member": "e⁻ + Si(OH) → Si⁺ + OH + 2 e⁻", "ωB97M-V": 12.99, "PBE0-D3(BJ)": 13.15, "r²SCAN-D4": 13.27, "B2GP-PLYP-D3(BJ)": 13.02, "CCSD(T)": 13.14}, {"member": "e⁻ + Si(OH)2 → Si(OH)⁺ + OH + 2 e⁻", "ωB97M-V": 11.84, "PBE0-D3(BJ)": 11.95, "r²SCAN-D4": 12.02, "B2GP-PLYP-D3(BJ)": 11.9, "CCSD(T)": 12.0}, {"member": "e⁻ + Si(OH)3 → Si(OH)2⁺ + OH + 2 e⁻", "ωB97M-V": 12.34, "PBE0-D3(BJ)": 12.38, "r²SCAN-D4": 12.39, "B2GP-PLYP-D3(BJ)": 12.4, "CCSD(T)": 12.53}, {"member": "e⁻ + Si(OH)4 → Si(OH)3⁺ + OH + 2 e⁻", "ωB97M-V": 12.5, "PBE0-D3(BJ)": 12.43, "r²SCAN-D4": 12.46, "B2GP-PLYP-D3(BJ)": 12.5, "CCSD(T)": 12.63}], "agreement": {"margin": 0.05, "all methods": {"on_each_member's_sign": {"agree": 4, "disagree": 0}, "on_each_pair's_order": {"agree": 5, "disagree": 0, "too_close_to_tell": 1}}, "PBE0-D3(BJ) against ωB97M-V": {"on_each_member's_sign": {"agree": 4, "disagree": 0}, "on_each_pair's_order": {"agree": 5, "disagree": 0, "too_close_to_tell": 1}, "mean_difference": 0.06, "mean_absolute_difference_as_percent_of_the_mean_size": 0.8, "mean_absolute_difference_in_changes_between_members_as_percent_of_their_mean_size": 21.1}, "r²SCAN-D4 against ωB97M-V": {"on_each_member's_sign": {"agree": 4, "disagree": 0}, "on_each_pair's_order": {"agree": 6, "disagree": 0}, "mean_difference": 0.118, "mean_absolute_difference_as_percent_of_the_mean_size": 1.1, "mean_absolute_difference_in_changes_between_members_as_percent_of_their_mean_size": 30.2}, "B2GP-PLYP-D3(BJ) against ωB97M-V": {"on_each_member's_sign": {"agree": 4, "disagree": 0}, "on_each_pair's_order": {"agree": 6, "disagree": 0}, "mean_difference": 0.0375, "mean_absolute_difference_as_percent_of_the_mean_size": 0.3, "mean_absolute_difference_in_changes_between_members_as_percent_of_their_mean_size": 5.8}, "CCSD(T) against ωB97M-V": {"on_each_member's_sign": {"agree": 4, "disagree": 0}, "on_each_pair's_order": {"agree": 6, "disagree": 0}, "mean_difference": 0.158, "mean_absolute_difference_as_percent_of_the_mean_size": 1.3, "mean_absolute_difference_in_changes_between_members_as_percent_of_their_mean_size": 5.3}}}, {"quantity": "the threshold at 0 K of dissociative attachment, with the electron on what remains, in eV", "methods_and_checks": ["A threshold is the least energy that an electron has to bring for the parts at rest, with no barrier or resonance calculated, and a negative one means that the step gives out energy. Single points in PySCF, in a triple-zeta basis with diffuse functions (quadruple zeta for CCSD(T)), on ωB97X-D3(BJ) structures, with a shared spin–orbit shift and, unless the value is vertical, zero-point energy. A member may never have been made. Each ion has the lowest form that any start reached. Other isomers weren't searched for, and may lie lower. Thresholds of attachment aren't checked against measurements."], "members": [{"member": "e⁻ + Si(OH) → Si⁻ + OH", "ωB97M-V": 3.82, "PBE0-D3(BJ)": 3.51, "r²SCAN-D4": 3.45, "B2GP-PLYP-D3(BJ)": 3.77, "CCSD(T)": 3.62}, {"member": "e⁻ + Si(OH)2 → Si(OH)⁻ + OH", "ωB97M-V": 5.1, "PBE0-D3(BJ)": 4.67, "r²SCAN-D4": 4.63, "B2GP-PLYP-D3(BJ)": 4.98, "CCSD(T)": 4.96}, {"member": "e⁻ + Si(OH)4 → Si(OH)3⁻ + OH", "ωB97M-V": 4.46, "PBE0-D3(BJ)": 4.42, "r²SCAN-D4": 4.51, "B2GP-PLYP-D3(BJ)": 4.57, "CCSD(T)": 4.57}], "agreement": {"margin": 0.05, "all methods": {"on_each_member's_sign": {"agree": 3, "disagree": 0}, "on_each_pair's_order": {"agree": 3, "disagree": 0}}, "PBE0-D3(BJ) against ωB97M-V": {"on_each_member's_sign": {"agree": 3, "disagree": 0}, "on_each_pair's_order": {"agree": 3, "disagree": 0}, "mean_difference": -0.26, "mean_absolute_difference_as_percent_of_the_mean_size": 5.8, "mean_absolute_difference_in_changes_between_members_as_percent_of_their_mean_size": 30.5}, "r²SCAN-D4 against ωB97M-V": {"on_each_member's_sign": {"agree": 3, "disagree": 0}, "on_each_pair's_order": {"agree": 3, "disagree": 0}, "mean_difference": -0.263, "mean_absolute_difference_as_percent_of_the_mean_size": 6.7, "mean_absolute_difference_in_changes_between_members_as_percent_of_their_mean_size": 40.6}, "B2GP-PLYP-D3(BJ) against ωB97M-V": {"on_each_member's_sign": {"agree": 3, "disagree": 0}, "on_each_pair's_order": {"agree": 3, "disagree": 0}, "mean_difference": -0.02, "mean_absolute_difference_as_percent_of_the_mean_size": 2.1, "mean_absolute_difference_in_changes_between_members_as_percent_of_their_mean_size": 18.0}, "CCSD(T) against ωB97M-V": {"on_each_member's_sign": {"agree": 3, "disagree": 0}, "on_each_pair's_order": {"agree": 3, "disagree": 0}, "mean_difference": -0.0767, "mean_absolute_difference_as_percent_of_the_mean_size": 3.4, "mean_absolute_difference_in_changes_between_members_as_percent_of_their_mean_size": 24.2}}}]}